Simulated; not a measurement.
{"formula": "Rb2AuVS4", "space_group": "Fddd", "property": "orbital make-up of the electronic states", "method": {"name": "r²SCAN+rVV10, with Löwdin's projections of the states", "program": "our DFT code", "known_error": "In our tests on 61 crystals, our DFT code and VASP agreed within 0.05 eV on a centre and 1 point on a share nine times in ten, but another choice of orbitals often changes a share by 10 to 60% of itself, and typically moves a centre by 0.1 eV, or by 0.3 for an early metal's d and 0.7 for a metal's p."}, "notes": ["Our DFT code projects the states on free atoms' orbitals, made orthogonal by Löwdin's method, and our own script averages over energy, so counts and shares are approximate.", "A shell's centre is the mean energy of the middle 80% of its filled states, over all its element's atoms, and its marks are the means around their 10% and 90% points. Its count includes its share of the bonds, so a formally empty shell has one too.", "Energies are from the valence-band top, and states are counted down to −12 eV, or −17 for Rb 4p, V 3d and S 3p. A shell may have gaps between its marks, so its centre is a mean and needn't be a level. Weight in a distant band can pull a mark far out, and the centre too.", "The shares of the highest filled and the lowest empty state are means over any states that are degenerate with them. Those within 0.3 eV can differ, since a flatter band nearby can outweigh that state.", "The rest of the states lies in shells that aren't named, such as most elements' outer s, or in no orbital, as between the atoms. Most metals' empty p shells aren't projected on, so their neighbours' counts and shares take in part of that weight.", "These states are calculated without spin–orbit coupling, which would split Au 5d and Rb 4p."], "caution": "The crystal's structure or ground state is in some doubt; see the notes after the results.", "values": {"filled_shells": {"Rb 4p": {"electrons_per_atom": 6.0, "centre_eV": -11.05, "lower_mark_eV": -11.2, "upper_mark_eV": -10.9}, "Au 5d": {"electrons_per_atom": 9.4, "centre_eV": -4.21, "lower_mark_eV": -5.4, "upper_mark_eV": -1.4}, "V 3d": {"electrons_per_atom": 3.8, "centre_eV": -2.98, "lower_mark_eV": null, "upper_mark_eV": -1.7}, "S 3p": {"electrons_per_atom": 4.7, "centre_eV": -2.83, "lower_mark_eV": -5.0, "upper_mark_eV": -0.8}}, "shares_within_0.3_eV_of_the_valence_band_top_percent": {"S 3p": 76, "Au 5d": 16, "V 3d": 5, "the rest": 3}, "shares_within_0.3_eV_of_the_conduction_band_bottom_percent": {"V 3d": 66, "S 3p": 26, "Au 5d": 1, "the rest": 7}, "shares_of_the_highest_filled_state_percent": {"S 3p": 77, "Au 5d": 16, "V 3d": 5, "the rest": 2}, "shares_of_the_lowest_empty_state_percent": {"V 3d": 67, "S 3p": 19, "Au 5d": 2, "the rest": 12}}, "structure": {"origin_choice": 2, "cell": {"a": 5.641, "b": 13.249, "c": 23.095}, "sites": [["Rb", "16g", 0.125, 0.125, 0.3023], ["Au", "8a", 0.125, 0.125, 0.125], ["V", "8b", 0.125, 0.125, 0.625], ["S", "32h", 0.085, 0.2764, 0.8193]], "relaxed_in": "r²SCAN+rVV10", "starting_structure": "a calculated one from the Alexandria database"}, "ground_state": {"method": "r²SCAN+rVV10", "program": "our DFT code", "energy_above_hull_meV_per_atom": 35, "magnetic_order": "none"}, "notes_on_the_results": {"notes": ["Part of V 3d lies far down, among the s bands, which pull its lower mark down to −6.8 eV, so that isn't given as a value.", "The highest energy at which Rb 4p holds most of the states is −10.88 eV, and the next band begins 4.75 eV above that.", "The remaining notes are on the crystal's structure and ground state.", "At its size, the gap in r²SCAN+rVV10 is typically 20 to 40% too narrow, by our tests, and can be under half the real one."]}, "run_times": {"this_property": ["Our DFT code, r²SCAN+rVV10 single point with density of states (16 atoms, 5×5×5 k-mesh, 11×11×11 k-mesh for the density of states): 1.7 min on 16 vCPUs (Intel Xeon)."]}}